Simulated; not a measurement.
{"formula": "Ba2Mg4In3Al", "space_group": "P-4m2", "property": "optical response and colour of a metal", "method": {"name": "r²SCAN", "program": "dft", "known_error": "In our tests on 21 metals, its reflectance near 633 nm missed the measured one by 4 percentage points in the median, but by 19 to 28 in copper, TiN and AuAl₂, and in an earlier test by 38 in VN."}, "notes": ["The spectrum is that of independent particles, without local fields or spin–orbit coupling. The free electrons' damping isn't calculated, but taken as 0.1 eV. The transitions between bands are smeared by 0.1 eV, and their lifetimes, which would smooth peaks and dips, are left out.", "A reflectance is a flat surface's at normal incidence, and the colour is that of its mirror reflection in daylight. They and ε are means over polarisations. The film is free-standing and has that mean ε, and the sunlight is AM1.5G. The sphere is far smaller than the wavelength, and a value for a range is a mean over photon energy. The dip is the lowest clear local minimum from 390 to 750 nm, and its place is only rough.", "The lowest plasmon is taken as the first energy at which ε₁ rises through zero with an ε₂ under 2, or under 5 if that zero is sharp. The strongest peak of energy loss can lie far higher. Over 8 eV ε₁ often grazes zero, so the plasmon can be many eV wide, and another zero could have counted. Its energy hasn't been tested against measurement."], "structure": {"cell": {"a": 4.872, "c": 12.342}, "sites": [["Ba", "2g", 0, 0.5, 0.2543], ["Mg", "1a", 0, 0, 0], ["Mg", "1b", 0.5, 0.5, 0], ["Mg", "2g", 0, 0.5, 0.6296], ["In", "1c", 0.5, 0.5, 0.5], ["In", "2g", 0, 0.5, 0.8647], ["Al", "1d", 0, 0, 0.5]], "relaxed_in": "r²SCAN", "starting_structure": "a calculated one from the Alexandria database"}, "values": {"unscreened_plasma_energy_of_free_electrons_eV": 4.46, "least_unscreened_plasma_energy_over_polarisations_eV": 3.88, "polarisation_of_plasmon_and_onset": "across c", "lowest_plasmon_eV": 10.2, "interband_onset_eV": null, "reflectance_percent": {"450 nm": 52, "550 nm": 49, "633 nm": 51, "650 nm": 51}, "permittivity_at_633_nm": {"ε1": -1.5, "ε2": 15}, "dip_in_reflectance": {"wavelength_nm": 740, "reflectance_percent": 45}, "interband_ε2": {"0.5 eV": 51, "0.75 eV": 30, "1 eV": 26, "1.25 eV": 14, "1.5 eV": 9.8, "2 eV": 14, "3 eV": 13, "5 eV": 3.1}, "plasmonic_quality_−ε1/ε2_at_633_nm": 0.1, "colour_CIELAB": {"L*": 76, "a*": 1, "b*": -3, "C*": 3}, "sunlight_absorbed_by_an_opaque_piece_percent": 40, "daylight_through_a_10_nm_film_percent": 30, "width_of_hyperbolic_range_eV": 0.0, "absorption_of_a_small_sphere_in_water_um2_per_um3": {"400 to 700 nm": 17, "700 to 1350 nm": 8.6}, "mean_interband_ε2_from_800_to_2500_nm": 24}, "ground_state": {"method": "r²SCAN", "program": "dft", "energy_above_hull_meV_per_atom": 58, "magnetic_order": "none"}, "notes_on_the_results": {"notes": ["The free electrons' plasma energy is 4.46 eV (4.7 across c and 3.9 along c). The plasmon is given for light polarised across c, where the crystal conducts best. With the transitions between bands, the lowest plasmon lies at 10.20 eV, where that polarisation's ε₁ rises through zero and ε₂, with the free electrons' part, is 0.26.", "Up to 8 eV, the mean ε₂ of the transitions between bands has a local peak of 15 at 2.4 eV. For light polarised across c, the ε₂ of the transitions between bands is already over 1 at 0.3 eV, the lowest energy that is looked at, so no onset is given. A clear window, in which it stays under 1 just above the plasmon, is looked for only where the plasmon lies under 5 eV.", "At 633 nm, by axis, ε is −2.7 + 15i across c and 0.88 + 15i along c. Depending on the polarisation, it reflects 53% across c and 48% along c, a contrast of 5 points.", "Between 0.5 and 5 eV, a small sphere of it in water absorbs with its most prominent peak at 1.56 eV, where its cross-section for each volume is 15 μm² per μm³ and ε is 0.37 + 9.0i for the polarisation that absorbs most. By 5 eV that cross-section has risen further, to 164. The sphere's plasmon needs ε₁ near −3.5 and a small ε₂.", "From 1.55 eV to 2.81 eV, ε₁ is negative for one polarisation and positive for another. But to count as hyperbolic it has to be larger in size than ε₂ in both, and no such range is 0.05 eV wide. Within that stretch it comes nearest at 1.63 eV, where ε is −2.4 + 12i across c and 2.3 + 10i along c."]}, "run_times": {"this_property": ["r²SCAN single point with independent-particle optics (10 atoms, 196 k-points, 98-point k-mesh for the optics, 143 bands, k·p interpolation between the k-points): 90 s on 4 vCPUs (AMD EPYC)."]}}